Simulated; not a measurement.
{"formula": "HfCoNiAl", "space_group": "F-43m", "property": "relaxed structure and formation energy", "method": {"name": "r²SCAN", "program": "dft", "known_error": "On magnetic metals in our tests, it missed measured formation enthalpies by 0.08 eV per atom and volumes by 2% on average. Its competing phases and elements may have used any of our builds. Put on one zero, their energies agreed within 0.13 meV per atom in nine of ten, but about one magnetic run in fifty ended in another state."}, "notes": ["A learned potential took the relaxation's first steps, and DFT finished it. No distortion of lower symmetry was looked for, except any that an order of spins or orbitals brings, so the crystal may be unstable against one.", "The values with spin–orbit coupling rest on a further run, with no atom moved and the spins started along c. All the others leave it out.", "The hull is built from a list of measured and predicted phases of these elements, in the same method. Most of those were relaxed by a learned potential and then loosely by DFT, which in a few left the potential's cell as it was.", "In our tests the cohesive energies of 22 transition metals missed by 0.4 eV per atom on average, and a compound carries its elements' errors in proportion.", "The states at the Fermi level are averaged over about 0.1 eV.", "Our list of phases has no other structure of this formula, so none was compared.", "r²SCAN puts the magnetic metals Cr, Fe and Co too low in energy beside many of their compounds, so one that has been made can seem unstable, most of all where that element is among its competing phases. In our tests, the formation energies of CoSb, Co₂P, Zr₂Co, HfCo₂, FeGe, FeSi and Cr₃Si lay about 0.1 to 0.2 eV per atom above measured ones, but those of Pt's alloys with Cr or Fe (CrPt₃, FePt, FePt₃ and Fe₃Pt) lay about as far below.", "r²SCAN can give a metal moments that are too large, or that the real one lacks, and can choose the wrong order."], "values": {"formation_energy_eV_per_atom": -0.6, "energy_above_hull_meV_per_atom": 3, "cohesive_energy_eV_per_atom": 5.43, "band_gap_eV": 0.0, "states_at_fermi_level_per_eV_per_atom": 0.2, "unenhanced_sommerfeld_coefficient_mJ_per_K2_per_mol_of_atoms": 0.47, "density_g_per_cm3": 9.65, "volume_Å3_per_atom": 13.9, "magnetic_order": "ferromagnetic", "kind_of_order_is_decided_in_this_method": true, "net_moment_μB_per_formula_unit": 1.99, "formation_energy_with_spin_orbit_eV_per_atom": -0.602, "band_gap_with_spin_orbit_eV": 0.0, "states_at_fermi_level_with_spin_orbit_per_eV_per_atom": 0.21, "dimensions_of_bonding": 3, "is_polar": false, "nearest_neighbours_Å": {"Hf–Co": 2.62, "Ni–Al": 2.62}, "neighbours": {"Hf": "4 Co at 2.62 Å, 4 Ni at 2.62 Å and 6 Al at 3.03 Å", "Co": "4 Hf at 2.62 Å, 4 Al at 2.62 Å and 6 Ni at 3.03 Å", "Ni": "4 Al at 2.62 Å, 4 Hf at 2.62 Å and 6 Co at 3.03 Å", "Al": "4 Ni at 2.62 Å, 4 Co at 2.62 Å and 6 Hf at 3.03 Å"}, "lowest_mixture_of_other_formulas": [{"formula": "Co2HfAl", "space_group": "Fm-3m", "share_of_atoms": 0.5, "formation_energy_eV_per_atom": -0.554, "structure_is_from": "the Materials Project"}, {"formula": "Ni2HfAl", "space_group": "P6_3/mmc", "share_of_atoms": 0.5, "formation_energy_eV_per_atom": -0.653, "structure_is_from": "Alexandria"}], "energy_above_that_mixture_meV_per_atom": 3}, "structure": {"cell": {"a": 6.059}, "sites": [["Hf", "4a", 0, 0, 0], ["Co", "4c", 0.25, 0.25, 0.25], ["Ni", "4d", 0.75, 0.75, 0.75], ["Al", "4b", 0.5, 0.5, 0.5]], "relaxed_in": "r²SCAN", "before_relaxation": {"source": "a calculated one from the Open Quantum Materials Database", "space_group": "F-43m", "cell": {"a": 6.042}, "sites": [["Hf", "4a", 0, 0, 0], ["Co", "4c", 0.25, 0.25, 0.25], ["Ni", "4d", 0.75, 0.75, 0.75], ["Al", "4b", 0.5, 0.5, 0.5]]}}, "notes_on_the_results": {"notes": ["The formation energy is relative to hcp Hf, ferromagnetic fcc Co (lower in r²SCAN than its usual form), ferromagnetic fcc Ni and fcc Al.", "Its electrons could fill whole bands, but these overlap the next by at least 1.53 eV."]}, "run_times": {"relaxation_and_ground_state": ["The learned potential PET-OMat, first guess at the structure, which DFT may not use (4 atoms): 8 s on 4 vCPUs (AMD EPYC).", "r²SCAN single point, 10 runs: from 5 s (4 atoms, 6×6×6 k-mesh, spin-polarised) to 44 s (8 atoms, 768 k-points, spin-polarised) on 4 vCPUs (AMD EPYC), summing to 2.6 min.", "r²SCAN single point, 2 runs (16 atoms, spin-polarised): 19 s (256 k-points, light settings) and 63 s (1,024 k-points) on 16 vCPUs (AMD EPYC).", "r²SCAN relaxation (4 atoms, 9×9×9 k-mesh, spin-polarised, 5 steps): 13 s on 4 vCPUs (AMD EPYC).", "r²SCAN relaxation, 3 runs (spin-polarised): from 14 s (4 atoms, 16×16×16 k-mesh, 4 steps) to 36 s (16 atoms, 243 k-points, 6 steps) on 16 vCPUs (AMD EPYC), summing to 71 s.", "r²SCAN single point with band energies, 3 runs (4 atoms, 16×16×16 k-mesh, spin-polarised): from 16 s (bands at 11 k-points) to 27 s (bands at 132 k-points) on 4 vCPUs (AMD EPYC), summing to 61 s.", "r²SCAN single point with density of states (4 atoms, 14×14×14 k-mesh, spin-polarised): 20 s on 4 vCPUs (AMD EPYC).", "r²SCAN+SOC single point with density of states (4 atoms, 14×14×14 k-mesh): 31 s on 16 vCPUs (AMD EPYC).", "Together these used 66 vCPU-minutes."]}}